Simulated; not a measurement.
{"formula": "CaMgSiO4", "space_group": "Pnma", "property": "infrared spectrum", "method": {"name": "r²SCAN, from the harmonic vibrations at Γ and the Born charges", "program": "dft", "known_error": "In our tests of r²SCAN on 200 measured infrared and Raman lines of 41 crystals, half of the frequencies were within 1.6% and nine in ten within 7%, soft ones worst, but no intensity was compared with a measurement."}, "notes": ["By symmetry, the optical modes are 11Ag + 7B1g + 11B2g + 7B3g, seen in Raman spectra alone; 13B1u + 9B2u + 13B3u, seen in infrared spectra alone; and 10Au, seen in neither.", "The lines are at their harmonic, transverse frequencies. Stability away from Γ wasn't calculated. Intensities are areas, averaged over directions and for a mole of the formula as it's written. A relative one has the largest as 100, and is null where symmetry forbids the line. Brackets give the direction of the field that is absorbed. Only the main shares of the kinetic energy are given. A line with no motion named may still stretch bonds.", "The remaining notes are on the crystal's structure and ground state.", "The gap in r²SCAN is typically 20 to 30% too narrow, by our tests."], "caution": "The crystal's structure or ground state is in some doubt; see the notes after the results.", "structure": {"cell": {"a": 11.091, "b": 6.366, "c": 4.815}, "sites": [["Ca", "4c", 0.2236, 0.25, 0.4777], ["Mg", "4a", 0, 0, 0], ["Si", "4c", 0.4194, 0.25, 0.911], ["O", "4c", 0.0518, 0.25, 0.7476], ["O", "4c", 0.4232, 0.25, 0.2469], ["O", "8d", 0.1469, 0.5448, 0.2723]], "relaxed_in": "r²SCAN", "starting_structure": "a measured one from the Crystallography Open Database"}, "values": {"infrared_active_lines": 35, "strongest_line_cm-1": 874, "its_intensity_km_per_mol": 710, "total_intensity_km_per_mol": 4226, "highest_polar_longitudinal_frequency_cm-1": 1048, "lines": [{"frequency_cm-1": 94, "symmetry": "Au", "relative_intensity": null, "raman_active": false, "kinetic_energy": "O 45%, Mg 24%, Si 22%", "motion": "shifts SiO₄ groups"}, {"frequency_cm-1": 121, "symmetry": "B3u (∥ a)", "relative_intensity": 1, "raman_active": false, "kinetic_energy": "O 46%, Mg 28%, Si 23%", "motion": "shifts SiO₄ groups"}, {"frequency_cm-1": 143, "symmetry": "B3g", "relative_intensity": null, "raman_active": true, "kinetic_energy": "Ca 67%, O 25%"}, {"frequency_cm-1": 148, "symmetry": "Ag", "relative_intensity": null, "raman_active": true, "kinetic_energy": "Ca 66%, O 25%"}, {"frequency_cm-1": 165, "symmetry": "B2g", "relative_intensity": null, "raman_active": true, "kinetic_energy": "Ca 53%, O 27%, Si 20%"}, {"frequency_cm-1": 169, "symmetry": "B1u (∥ c)", "relative_intensity": 2, "raman_active": false, "kinetic_energy": "O 43%, Mg 22%, Si 20%", "motion": "shifts SiO₄ groups"}, {"frequency_cm-1": 173, "symmetry": "Ag", "relative_intensity": null, "raman_active": true, "kinetic_energy": "Ca 50%, O 29%, Si 21%"}, {"frequency_cm-1": 198, "symmetry": "Au", "relative_intensity": null, "raman_active": false, "kinetic_energy": "Mg 55%, O 34%"}, {"frequency_cm-1": 199, "symmetry": "Au", "relative_intensity": null, "raman_active": false, "kinetic_energy": "Mg 74%, Ca 16%"}, {"frequency_cm-1": 199, "symmetry": "B2u (∥ b)", "relative_intensity": 2, "raman_active": false, "kinetic_energy": "Mg 77%"}, {"frequency_cm-1": 202, "symmetry": "B3u (∥ a)", "relative_intensity": 3, "raman_active": false, "kinetic_energy": "Ca 88%"}, {"frequency_cm-1": 202, "symmetry": "B1u (∥ c)", "relative_intensity": 0, "raman_active": false, "kinetic_energy": "Ca 68%, Mg 20%"}, {"frequency_cm-1": 205, "symmetry": "B2u (∥ b)", "relative_intensity": 15, "raman_active": false, "kinetic_energy": "Mg 35%, O 31%, Ca 30%"}, {"frequency_cm-1": 216, "symmetry": "B1g", "relative_intensity": null, "raman_active": true, "kinetic_energy": "Ca 52%, O 29%, Si 19%"}, {"frequency_cm-1": 217, "symmetry": "B2g", "relative_intensity": null, "raman_active": true, "kinetic_energy": "Ca 48%, O 38%"}, {"frequency_cm-1": 238, "symmetry": "B2u (∥ b)", "relative_intensity": 3, "raman_active": false, "kinetic_energy": "Mg 48%, O 28%, Ca 20%"}, {"frequency_cm-1": 243, "symmetry": "B1u (∥ c)", "relative_intensity": 5, "raman_active": false, "kinetic_energy": "Ca 69%, Mg 15%"}, {"frequency_cm-1": 245, "symmetry": "B3g", "relative_intensity": null, "raman_active": true, "kinetic_energy": "O 94%", "motion": "turns SiO₄ groups"}, {"frequency_cm-1": 258, "symmetry": "B1g", "relative_intensity": null, "raman_active": true, "kinetic_energy": "O 83%, Ca 16%", "motion": "turns SiO₄ groups"}, {"frequency_cm-1": 259, "symmetry": "Ag", "relative_intensity": null, "raman_active": true, "kinetic_energy": "O 53%, Si 26%, Ca 21%", "motion": "shifts SiO₄ groups"}, {"frequency_cm-1": 261, "symmetry": "Au", "relative_intensity": null, "raman_active": false, "kinetic_energy": "Ca 49%, O 35%"}, {"frequency_cm-1": 271, "symmetry": "B2g", "relative_intensity": null, "raman_active": true, "kinetic_energy": "O 61%, Si 23%, Ca 16%", "motion": "shifts SiO₄ groups"}, {"frequency_cm-1": 271, "symmetry": "B1g", "relative_intensity": null, "raman_active": true, "kinetic_energy": "O 79%, Si 18%", "motion": "turns SiO₄ groups"}, {"frequency_cm-1": 272, "symmetry": "B3g", "relative_intensity": null, "raman_active": true, "kinetic_energy": "O 72%, Si 20%"}, {"frequency_cm-1": 278, "symmetry": "Ag", "relative_intensity": null, "raman_active": true, "kinetic_energy": "O 48%, Ca 43%"}, {"frequency_cm-1": 279, "symmetry": "B3u (∥ a)", "relative_intensity": 50, "raman_active": false, "kinetic_energy": "Ca 49%, O 39%"}, {"frequency_cm-1": 302, "symmetry": "B3u (∥ a)", "relative_intensity": 0, "raman_active": false, "kinetic_energy": "Mg 69%"}, {"frequency_cm-1": 305, "symmetry": "B1u (∥ c)", "relative_intensity": 23, "raman_active": false, "kinetic_energy": "Mg 41%, O 37%, Si 16%"}, {"frequency_cm-1": 306, "symmetry": "B2g", "relative_intensity": null, "raman_active": true, "kinetic_energy": "O 91%", "motion": "turns SiO₄ groups"}, {"frequency_cm-1": 308, "symmetry": "B2u (∥ b)", "relative_intensity": 0, "raman_active": false, "kinetic_energy": "O 66%, Mg 32%", "motion": "turns SiO₄ groups"}, {"frequency_cm-1": 310, "symmetry": "Ag", "relative_intensity": null, "raman_active": true, "kinetic_energy": "O 79%"}, {"frequency_cm-1": 316, "symmetry": "B1u (∥ c)", "relative_intensity": 8, "raman_active": false, "kinetic_energy": "Mg 65%, O 22%", "motion": "stretches Mg–O"}, {"frequency_cm-1": 318, "symmetry": "Au", "relative_intensity": null, "raman_active": false, "kinetic_energy": "O 58%, Mg 39%", "motion": "turns SiO₄ groups"}, {"frequency_cm-1": 325, "symmetry": "B3u (∥ a)", "relative_intensity": 0, "raman_active": false, "kinetic_energy": "Mg 76%, O 16%", "motion": "stretches Mg–O"}, {"frequency_cm-1": 326, "symmetry": "B3g", "relative_intensity": null, "raman_active": true, "kinetic_energy": "O 72%, Ca 17%"}, {"frequency_cm-1": 336, "symmetry": "B1g", "relative_intensity": null, "raman_active": true, "kinetic_energy": "O 72%, Ca 25%"}, {"frequency_cm-1": 336, "symmetry": "B2g", "relative_intensity": null, "raman_active": true, "kinetic_energy": "Ca 66%, Si 17%, O 16%"}, {"frequency_cm-1": 361, "symmetry": "B2u (∥ b)", "relative_intensity": 2, "raman_active": false, "kinetic_energy": "O 80%", "motion": "turns SiO₄ groups"}, {"frequency_cm-1": 364, "symmetry": "Au", "relative_intensity": null, "raman_active": false, "kinetic_energy": "O 74%", "motion": "turns SiO₄ groups"}, {"frequency_cm-1": 371, "symmetry": "B1u (∥ c)", "relative_intensity": 21, "raman_active": false, "kinetic_energy": "O 67%, Mg 21%"}, {"frequency_cm-1": 375, "symmetry": "B3u (∥ a)", "relative_intensity": 15, "raman_active": false, "kinetic_energy": "O 79%", "motion": "turns SiO₄ groups"}, {"frequency_cm-1": 395, "symmetry": "Au", "relative_intensity": null, "raman_active": false, "kinetic_energy": "O 56%, Mg 42%", "motion": "stretches Mg–O"}, {"frequency_cm-1": 396, "symmetry": "B2u (∥ b)", "relative_intensity": 59, "raman_active": false, "kinetic_energy": "O 48%, Mg 47%", "motion": "stretches Mg–O"}, {"frequency_cm-1": 404, "symmetry": "Ag", "relative_intensity": null, "raman_active": true, "kinetic_energy": "O 95%", "motion": "bends SiO₄ groups"}, {"frequency_cm-1": 405, "symmetry": "B1g", "relative_intensity": null, "raman_active": true, "kinetic_energy": "O 99%", "motion": "bends SiO₄ groups"}, {"frequency_cm-1": 410, "symmetry": "B2g", "relative_intensity": null, "raman_active": true, "kinetic_energy": "O 96%", "motion": "bends SiO₄ groups"}, {"frequency_cm-1": 413, "symmetry": "B3g", "relative_intensity": null, "raman_active": true, "kinetic_energy": "O 96%", "motion": "bends SiO₄ groups"}, {"frequency_cm-1": 438, "symmetry": "B3u (∥ a)", "relative_intensity": 9, "raman_active": false, "kinetic_energy": "O 57%, Mg 42%", "motion": "stretches Mg–O"}, {"frequency_cm-1": 443, "symmetry": "B1u (∥ c)", "relative_intensity": 10, "raman_active": false, "kinetic_energy": "O 71%, Mg 17%", "motion": "bends SiO₄ groups"}, {"frequency_cm-1": 447, "symmetry": "B2u (∥ b)", "relative_intensity": 0, "raman_active": false, "kinetic_energy": "O 61%, Mg 32%", "motion": "bends SiO₄ groups"}, {"frequency_cm-1": 451, "symmetry": "Au", "relative_intensity": null, "raman_active": false, "kinetic_energy": "O 59%, Mg 34%", "motion": "bends SiO₄ groups"}, {"frequency_cm-1": 476, "symmetry": "B1u (∥ c)", "relative_intensity": 31, "raman_active": false, "kinetic_energy": "Mg 62%, O 37%", "motion": "stretches Mg–O"}, {"frequency_cm-1": 481, "symmetry": "B3u (∥ a)", "relative_intensity": 0, "raman_active": false, "kinetic_energy": "O 58%, Mg 41%", "motion": "stretches Mg–O"}, {"frequency_cm-1": 506, "symmetry": "B2u (∥ b)", "relative_intensity": 20, "raman_active": false, "kinetic_energy": "O 77%, Si 21%", "motion": "bends SiO₄ groups"}, {"frequency_cm-1": 511, "symmetry": "Au", "relative_intensity": null, "raman_active": false, "kinetic_energy": "O 74%, Si 20%", "motion": "bends SiO₄ groups"}, {"frequency_cm-1": 517, "symmetry": "B3u (∥ a)", "relative_intensity": 18, "raman_active": false, "kinetic_energy": "O 71%, Si 23%", "motion": "bends SiO₄ groups"}, {"frequency_cm-1": 525, "symmetry": "B1u (∥ c)", "relative_intensity": 0, "raman_active": false, "kinetic_energy": "O 85%", "motion": "bends SiO₄ groups"}, {"frequency_cm-1": 530, "symmetry": "Ag", "relative_intensity": null, "raman_active": true, "kinetic_energy": "O 84%, Si 16%", "motion": "bends SiO₄ groups"}, {"frequency_cm-1": 559, "symmetry": "B2g", "relative_intensity": null, "raman_active": true, "kinetic_energy": "O 86%", "motion": "bends SiO₄ groups"}, {"frequency_cm-1": 571, "symmetry": "B3g", "relative_intensity": null, "raman_active": true, "kinetic_energy": "O 86%", "motion": "bends SiO₄ groups"}, {"frequency_cm-1": 576, "symmetry": "B1g", "relative_intensity": null, "raman_active": true, "kinetic_energy": "O 85%", "motion": "bends SiO₄ groups"}, {"frequency_cm-1": 583, "symmetry": "B1u (∥ c)", "relative_intensity": 15, "raman_active": false, "kinetic_energy": "O 66%, Si 26%", "motion": "bends SiO₄ groups"}, {"frequency_cm-1": 586, "symmetry": "Ag", "relative_intensity": null, "raman_active": true, "kinetic_energy": "O 76%, Si 23%", "motion": "bends SiO₄ groups"}, {"frequency_cm-1": 591, "symmetry": "B3u (∥ a)", "relative_intensity": 0, "raman_active": false, "kinetic_energy": "O 67%, Si 24%", "motion": "bends SiO₄ groups"}, {"frequency_cm-1": 599, "symmetry": "B2g", "relative_intensity": null, "raman_active": true, "kinetic_energy": "O 75%, Si 23%", "motion": "bends SiO₄ groups"}, {"frequency_cm-1": 818, "symmetry": "Ag", "relative_intensity": null, "raman_active": true, "kinetic_energy": "O 81%, Si 19%", "motion": "stretches Si–O"}, {"frequency_cm-1": 825, "symmetry": "B3u (∥ a)", "relative_intensity": 10, "raman_active": false, "kinetic_energy": "O 94%", "motion": "stretches Si–O"}, {"frequency_cm-1": 826, "symmetry": "B1u (∥ c)", "relative_intensity": 0, "raman_active": false, "kinetic_energy": "O 99%", "motion": "stretches Si–O symmetrically"}, {"frequency_cm-1": 827, "symmetry": "B2g", "relative_intensity": null, "raman_active": true, "kinetic_energy": "O 79%, Si 21%", "motion": "stretches Si–O"}, {"frequency_cm-1": 849, "symmetry": "Ag", "relative_intensity": null, "raman_active": true, "kinetic_energy": "O 75%, Si 25%", "motion": "stretches Si–O"}, {"frequency_cm-1": 854, "symmetry": "B2g", "relative_intensity": null, "raman_active": true, "kinetic_energy": "O 75%, Si 24%", "motion": "stretches Si–O"}, {"frequency_cm-1": 874, "symmetry": "B3u (∥ a)", "relative_intensity": 76, "raman_active": false, "kinetic_energy": "O 61%, Si 36%", "motion": "stretches Si–O antisymmetrically"}, {"frequency_cm-1": 874, "symmetry": "B2u (∥ b)", "relative_intensity": 100, "raman_active": false, "kinetic_energy": "O 58%, Si 42%", "motion": "stretches Si–O antisymmetrically"}, {"frequency_cm-1": 881, "symmetry": "B3g", "relative_intensity": null, "raman_active": true, "kinetic_energy": "O 55%, Si 45%", "motion": "stretches Si–O antisymmetrically"}, {"frequency_cm-1": 888, "symmetry": "Au", "relative_intensity": null, "raman_active": false, "kinetic_energy": "O 56%, Si 43%", "motion": "stretches Si–O antisymmetrically"}, {"frequency_cm-1": 897, "symmetry": "B1g", "relative_intensity": null, "raman_active": true, "kinetic_energy": "O 54%, Si 46%", "motion": "stretches Si–O antisymmetrically"}, {"frequency_cm-1": 951, "symmetry": "B1u (∥ c)", "relative_intensity": 31, "raman_active": false, "kinetic_energy": "O 54%, Si 44%", "motion": "stretches Si–O antisymmetrically"}, {"frequency_cm-1": 953, "symmetry": "Ag", "relative_intensity": null, "raman_active": true, "kinetic_energy": "O 55%, Si 45%", "motion": "stretches Si–O antisymmetrically"}, {"frequency_cm-1": 958, "symmetry": "B2g", "relative_intensity": null, "raman_active": true, "kinetic_energy": "O 56%, Si 44%", "motion": "stretches Si–O antisymmetrically"}, {"frequency_cm-1": 966, "symmetry": "B1u (∥ c)", "relative_intensity": 60, "raman_active": false, "kinetic_energy": "O 55%, Si 44%", "motion": "stretches Si–O antisymmetrically"}, {"frequency_cm-1": 966, "symmetry": "B3u (∥ a)", "relative_intensity": 1, "raman_active": false, "kinetic_energy": "O 53%, Si 47%", "motion": "stretches Si–O antisymmetrically"}]}, "ground_state": {"method": "r²SCAN", "program": "dft", "energy_above_hull_meV_per_atom": 0, "magnetic_order": "none"}, "notes_on_the_results": {"notes": ["The Born charges, as means over directions and each element's atoms, are 2.38 for Ca, 2.01 for Mg, 2.84 for Si and −1.81 for O.", "The remaining notes are on the crystal's structure and ground state.", "Learned potentials relaxed some other structures of this formula and put them higher, and DFT didn't calculate them, so one may still be lower."]}, "run_times": {"this_property": ["r²SCAN DFPT Γ-point phonons, permittivity and Born charges with their ground state (28 atoms, 24 k-points, further k-points of its own for the field's response): 58 s on 16 vCPUs (AMD EPYC)."]}}